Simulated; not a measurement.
{"formula": "Yb(NO3)3", "space_group": "P2_1/c", "property": "magnetic ground state among collinear orders", "method": {"name": "r²SCAN+rVV10", "program": "dft", "known_error": "On compounds of Ce, Yb and the actinides in our tests, it told rightly whether a magnet has a net moment or is an antiferromagnet in 29 of 41, and gave moments to 30 of 43 that have no magnetic order. Its competing phases and elements may have used any of our builds. Put on one zero, their energies agreed within 0.13 meV per atom in nine of ten, but about one magnetic run in fifty ended in another state."}, "notes": ["The moments are spins alone, and a site's is that within a sphere whose radius is about 0.4 of its atom's shortest bond.", "The values with spin–orbit coupling rest on a further run, with no atom moved and the spins started along c. All the others leave it out.", "r²SCAN binds trivalent Yb too weakly, by about 0.6 eV for each Yb atom beyond its usual error, and divalent YbCl₂ by 0.4, in our tests against measurement. It also puts Yb's filled 4f levels too high, which narrows the gap of a compound of divalent Yb or closes it.", "Beside the open 4f shell of trivalent Ce, Eu or Yb, the gap in r²SCAN+rVV10 usually opens at the 4f levels, and was 4 to 8 times too narrow in our tests on five oxides."], "caution": "Some of these results are doubtful; see the notes after them.", "values": {"magnetic_order": "antiferromagnetic", "kind_of_order_is_decided_in_this_method": false, "net_moment_μB_per_formula_unit": 0.0, "site_moments_μB": {"Yb": [0.89, -0.89]}, "with_spin_orbit": {"sizes_of_spin_moments_μB": {"Yb": 0.82}}, "without_it_on_the_same_k_points": {"sizes_of_spin_moments_μB": {"Yb": 0.89}}, "list_of_orders": [{"order": "the ground state's order (spins opposed in all of the Yb–Yb pairs at 4.81 Å, none at 6.04 Å and none at 6.45 Å)", "energy_meV_per_magnetic_atom": -0.8}, {"order": "spins opposed in all of the Yb–Yb pairs at 4.81 Å, none at 6.04 Å and all at 6.45 Å", "energy_meV_per_magnetic_atom": -0.8}, {"order": "spins opposed in all of the Yb–Yb pairs at 4.81 Å, 3/4 at 6.04 Å and half at 6.45 Å", "energy_meV_per_magnetic_atom": -0.7}, {"order": "spins opposed in all of the Yb–Yb pairs at 4.81 Å, half at 6.04 Å and all at 6.45 Å", "energy_meV_per_magnetic_atom": -0.7}, {"order": "parallel spins", "energy_meV_per_magnetic_atom": 0}]}, "structure": {"cell": {"a": 10.839, "b": 6.037, "c": 9.484, "beta": 93.08}, "sites": [["Yb", "4e", 0.2375, 0.1818, 0.211], ["N", "4e", 0.0089, 0.1137, 0.671], ["N", "4e", 0.2882, 0.731, 0.1955], ["N", "4e", 0.3826, 0.2143, 0.9692], ["O", "4e", 0.048, 0.2467, 0.5821], ["O", "4e", 0.0815, 0.0672, 0.7755], ["O", "4e", 0.0956, 0.5338, 0.8436], ["O", "4e", 0.2194, 0.6765, 0.6021], ["O", "4e", 0.2636, 0.2332, 0.9565], ["O", "4e", 0.3151, 0.5316, 0.187], ["O", "4e", 0.3311, 0.6543, 0.7962], ["O", "4e", 0.4269, 0.1526, 0.0857], ["O", "4e", 0.4419, 0.2408, 0.3669]], "relaxed_in": "r²SCAN+rVV10", "starting_structure": "a calculated one from the Materials Project"}, "ground_state": {"method": "r²SCAN+rVV10", "program": "dft", "energy_above_hull_meV_per_atom": 0}, "notes_on_the_results": {"notes": ["By their coarse meshes of k-points, the list's energies can be several meV off.", "The lowest orders that were compared lie within 1 meV per magnetic atom of each other, so in this method the crystal would order only below about 10 K, if at all, unless other pairs of spins couple more strongly.", "The magnetic order is undecided, since the lowest states are too close to rank with confidence. One of them has a net moment of 0.5 μB per formula unit, and the values are for another. Spins are opposed in all of the Yb–Yb pairs at 4.81 Å and in none at 6.04 Å. The spins form alternating (1 1 −1) layers, 1.7 to 3.0 Å apart. The pairs that O bridges at over 140° are Yb–O–Yb at 4.81 Å (166°), all opposed.", "This is the lowest state found from 16 collinear starts. The list's distances and energies, per Yb, are from rougher runs with fewer k-points, on the structure relaxed from parallel spins. With the full k-points, and relaxed only where that promised a gain, this state lies 0.8 meV per Yb below parallel spins. Relaxing this order promised next to no gain, so its structure is the one to which the parallel start relaxed. The gap depends on the order: in r²SCAN+rVV10 and on the same k-points, another state, with a net moment of 0.5 μB per formula unit, has a gap that is 0.05 eV narrower. In the rougher runs, an opposed order at −0.7 meV per Yb has a gap in r²SCAN+rVV10 that is 0.11 eV wider than parallel spins'. The list leaves out further states, from −0.7 up."]}}